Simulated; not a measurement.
{"material": "amorphous As₄₃Se₅₇", "family": "selector and phase-change alloys", "design": {"base": "As", "second": "Se", "second_percent": 57, "third": null, "third_percent": 0, "fourth": null, "fourth_percent": 0}, "nominal_atomic_percent": {"As": 43.0, "Se": 57.0}, "method": "One cell of this glass, which learned potentials quenched from the melt and DFT then relaxed. One cell's values scatter about the glass's. The melts were cooled under a load, which was chosen to bring six trial glasses near their measured densities. So fast a quench leaves more disorder than a real glass has, and the composition may really crystallise or unmix. VASP then calculated the cells in r²SCAN+rVV10 at one k-point, without spin. A cell counts as relaxed if no force is over 0.15 eV/Å. A learned potential proposes how the ions follow a strain or a field, and directions in which it slides are pinned. That can leave one cell's modulus a fifth too high. The moduli are Voigt's averages, an upper bound. Neighbours are counted within 0.4 Å of the sum of their covalent radii but not across four-membered rings, and their means are over the atoms. The mean bond length averages each kind of bond's median. The formation energy is from the elements' crystals and molecules, whose runs had their own cutoff and k-meshes, with no correction. The electrons' responses are plain r²SCAN's. The spectrum is of independent electrons on a finer mesh, with the empty bands raised by HSE06's shift. Tauc's line is fitted where α is 100,000 to 400,000 per cm. The index is at 1550 nm, from that spectrum alone. The index leaves out the defects' absorption, below the Tauc gap or under 0.25 eV in r²SCAN. A nearly gapless cell's index can be a fifth from the others'.", "check_against_measurements": {"summary": "Against measurements on chalcogenide films and glasses, this method's mean error, and its root-mean-square error in a change, were: density 3% low and 4% (32 cases, and 1 with no value); Young's modulus 14% low and 20% (32 cases); index 7% high and 11% (18 cases); dielectric constant κ 4% high and 24% (8 cases, and 2 with no value); Tauc gap 22% low and 29% (27 cases). Over amorphous materials of all sorts, they were 1% high and 2% for 50 bond lengths, and 1% high and 13% for 53 coordination numbers. Between like materials the Tauc gap did no better than predicting no change. There were too few cases to judge dielectric constant κ. No formation energy or thermal conductivity was compared.", "properties": {"density": {"bar": "met", "least_change_taken_as_resolved": "10%"}, "Young's modulus": {"bar": "missed, with an error in a change of 20%, against a bar of 13% and 44% for predicting no change", "least_change_taken_as_resolved": "22%"}, "refractive index": {"bar": "missed, with an error in a change of 11%, against a bar of 3.5% and 22% for predicting no change", "least_change_taken_as_resolved": "13%"}, "mean bond length": {"bar": "missed, with an error in a change of 2.7% among films, against a bar of 2% and 22% for predicting no change", "least_change_taken_as_resolved": "4%"}, "mean coordination number": {"bar": "missed, with an error in a change of 13% (15% among films), against a bar of 10% and 69% for predicting no change", "least_change_taken_as_resolved": "17%"}}, "failed": {"Tauc gap, between like materials": "an error in a change of 29%, against a bar of 9% and 24% for predicting no change"}}, "atoms_in_the_cell": {"As": 42, "Se": 56}, "density_g_per_cm3": 4.393, "youngs_modulus_gpa": 14.826, "mean_coordination": 2.429, "mean_bond_length_angstrom": 2.43, "formation_energy_ev_per_atom": -0.031, "refractive_index": 2.847, "tauc_gap_ev": 1.566, "bulk_modulus_gpa": 12.539, "shear_modulus_gpa": 5.69, "hse06_gap_between_levels_at_gamma_ev": 1.801, "failures": ["It gave no response to a field. Its Born charges missed their sum rule by over 0.1 e an atom, as a stalled run's can, and it is left out."], "structure_from_the_learned_potential": {"cubic_cell_side_angstrom": 14.221, "positions_angstrom": {"As": [[0.876, 13.571, 4.538], [9.934, 3.466, 13.495], [2.509, 13.387, 1.869], [7.6, 14.014, 0.999], [3.702, 9.435, 5.509], [12.743, 4.91, 5.97], [8.562, 12.693, 5.901], [12.466, 13.693, 2.515], [1.434, 1.319, 10.951], [7.814, 11.872, 9.151], [11.081, 11.096, 8.57], [1.792, 5.93, 12.211], [13.04, 9.899, 13.486], [0.653, 4.585, 8.967], [6.472, 1.682, 6.286], [12.161, 2.307, 10.806], [1.6, 6.277, 3.552], [1.75, 11.263, 13.149], [1.531, 8.368, 11.768], [6.805, 4.18, 11.995], [6.336, 9.047, 9.687], [2.439, 7.574, 8.301], [8.464, 6.568, 9.565], [10.369, 0.371, 3.594], [3.343, 0.167, 6.526], [9.958, 2.828, 6.942], [2.483, 2.69, 4.389], [6.458, 7.601, 4.13], [7.667, 5.832, 1.011], [13.04, 8.772, 9.931], [4.68, 1.536, 13.584], [10.931, 12.339, 1.045], [4.902, 3.264, 1.25], [8.859, 2.565, 9.196], [13.299, 1.757, 4.472], [2.278, 8.681, 3.634], [2.656, 6.246, 1.245], [7.024, 11.137, 2.846], [12.839, 7.72, 2.507], [9.974, 8.005, 3.523], [4.421, 14.155, 9.655], [12.496, 1.248, 13.089]], "Se": [[0.659, 1.083, 13.245], [4.313, 1.741, 3.103], [11.694, 8.661, 11.923], [6.074, 5.577, 2.863], [6.882, 0.664, 13.098], [10.346, 0.877, 10.106], [9.895, 0.225, 0.322], [3.195, 4.983, 4.798], [10.738, 5.053, 7.359], [13.63, 2.781, 6.635], [2.929, 9.188, 13.524], [14.047, 6.295, 7.447], [7.402, 0.825, 8.352], [2.653, 3.894, 0.755], [13.97, 5.319, 11.105], [12.128, 12.131, 13.176], [7.631, 9.883, 7.784], [11.176, 8.68, 8.365], [0.569, 2.899, 2.934], [3.546, 1.78, 8.357], [1.308, 9.446, 5.693], [2.23, 13.315, 10.387], [4.411, 7.618, 6.927], [4.724, 2.983, 11.669], [10.617, 13.905, 5.923], [6.161, 11.193, 10.801], [6.469, 5.19, 9.846], [4.508, 12.452, 0.98], [2.939, 12.383, 4.014], [0.55, 6.334, 0.072], [10.297, 5.446, 10.677], [9.17, 11.255, 3.994], [9.741, 11.429, 10.52], [4.6, 12.697, 7.741], [6.92, 8.844, 2.124], [10.062, 5.83, 13.012], [13.279, 11.166, 9.606], [7.654, 11.623, 0.573], [13.68, 0.822, 9.711], [7.039, 14.132, 4.706], [11.071, 6.065, 2.449], [1.109, 13.505, 6.914], [12.051, 8.435, 4.703], [2.927, 5.379, 9.19], [13.28, 12.063, 4.106], [7.93, 3.521, 5.828], [3.175, 8.97, 10.116], [11.21, 2.645, 3.719], [8.503, 3.571, 1.258], [3.637, 12.75, 12.996], [0.989, 11.614, 1.16], [5.884, 5.763, 13.57], [11.639, 9.403, 1.169], [8.577, 7.146, 5.244], [12.198, 3.316, 0.087], [8.062, 8.258, 11.172]]}}, "structure_relaxed_by_dft": {"cubic_cell_side_angstrom": 14.196, "positions_angstrom": {"As": [[0.81, 13.445, 4.594], [9.864, 3.49, 13.438], [2.521, 13.377, 1.88], [7.552, 13.949, 0.892], [3.664, 9.375, 5.51], [12.76, 4.951, 6.002], [8.46, 12.773, 5.863], [12.439, 13.688, 2.491], [1.377, 1.304, 10.806], [8.028, 11.955, 9.195], [11.252, 11.182, 8.808], [1.79, 5.954, 12.236], [13.058, 9.834, 13.525], [0.617, 4.58, 8.978], [6.411, 1.834, 6.136], [12.073, 2.229, 10.745], [1.515, 6.122, 3.66], [1.708, 11.292, 13.114], [1.602, 8.403, 11.702], [6.7, 4.103, 11.889], [6.351, 9.207, 9.51], [2.581, 7.509, 8.34], [8.332, 6.568, 9.544], [10.326, 0.422, 3.562], [3.307, 0.061, 6.5], [9.934, 2.894, 6.914], [2.498, 2.613, 4.415], [6.458, 7.638, 4.08], [7.645, 5.773, 0.991], [13.13, 8.692, 10.022], [4.638, 1.525, 13.583], [10.909, 12.349, 1.008], [4.914, 3.256, 1.286], [8.748, 2.621, 9.109], [13.289, 1.753, 4.508], [2.044, 8.585, 3.771], [2.618, 6.25, 1.362], [7.007, 11.125, 2.75], [12.874, 7.655, 2.523], [9.962, 7.985, 3.499], [4.495, 14.126, 9.586], [12.46, 1.224, 13.061]], "Se": [[0.637, 1.108, 13.149], [4.301, 1.675, 3.09], [11.76, 8.491, 12.024], [6.014, 5.594, 2.852], [6.829, 0.676, 12.993], [10.229, 0.872, 9.983], [9.848, 0.228, 0.238], [3.222, 4.894, 4.82], [10.771, 5.092, 7.416], [13.624, 2.802, 6.653], [2.908, 9.233, 13.516], [14.089, 6.343, 7.453], [7.362, 0.869, 8.162], [2.674, 3.91, 0.775], [13.955, 5.209, 11.178], [12.13, 12.079, 13.146], [7.849, 10.006, 7.74], [11.271, 8.789, 8.445], [0.586, 2.894, 2.966], [3.544, 1.729, 8.269], [1.312, 9.402, 5.912], [2.275, 13.29, 10.313], [4.463, 7.496, 6.846], [4.592, 2.927, 11.63], [10.577, 13.924, 5.856], [6.192, 11.331, 10.689], [6.35, 5.166, 9.763], [4.482, 12.422, 0.951], [2.866, 12.272, 4.002], [0.535, 6.356, 0.104], [10.184, 5.506, 10.685], [9.108, 11.346, 3.949], [9.786, 11.398, 10.721], [4.672, 12.636, 7.697], [7.002, 8.811, 2.062], [9.928, 5.882, 13.015], [13.394, 11.112, 9.944], [7.653, 11.566, 0.457], [13.576, 0.739, 9.635], [6.955, 14.182, 4.616], [11.069, 6.073, 2.335], [1.118, 13.258, 6.964], [12.032, 8.352, 4.699], [2.907, 5.275, 9.257], [13.183, 11.979, 4.05], [7.951, 3.6, 5.696], [3.421, 8.832, 10.168], [11.238, 2.67, 3.694], [8.467, 3.527, 1.268], [3.592, 12.786, 12.945], [0.954, 11.648, 1.14], [5.845, 5.661, 13.537], [11.745, 9.504, 1.307], [8.561, 7.146, 5.218], [12.139, 3.36, 14.196], [7.841, 8.243, 11.154]]}}, "run_times": ["melt and quench on a learned NEP in LAMMPS, and an anneal on PET-MAD-S 1.6, 6 runs (98 to 102 atoms): 964 to 1,169 s each on 4 vCPUs (AMD EPYC).", "r²SCAN+rVV10 relaxation in VASP, 6 runs (98 to 102 atoms): 335 to 1,030 s each on 16 vCPUs (AMD EPYC).", "r²SCAN response to a field in VASP, 3 runs (98 to 102 atoms): 1,243 to 3,345 s each on 16 vCPUs (AMD EPYC, Intel Xeon).", "r²SCAN+rVV10 elastic constants in VASP, 6 runs (98 to 102 atoms): 790 to 1,430 s each on 16 vCPUs (AMD EPYC).", "HSE06 levels in VASP, 4 runs (98 to 102 atoms): 122 to 321 s each on 16 vCPUs (AMD EPYC, Intel Xeon).", "r²SCAN optical spectrum in VASP, 4 runs (98 to 102 atoms): 360 to 776 s each on 16 vCPUs (AMD EPYC, Intel Xeon).", "r²SCAN+rVV10 force constants in VASP, 2 runs (102 atoms): 478 to 684 s each on 16 vCPUs (AMD EPYC).", "r²SCAN response to a field in VASP, with no result: 205 s on 16 vCPUs (AMD EPYC)."]}